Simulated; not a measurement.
{"formula": "Ra2RhNbO6", "space_group": "Fm-3m", "property": "electric field gradients and quadrupole couplings", "method": {"name": "r²SCAN", "program": "dft", "known_error": "In our tests on 74 crystals, 83 quadrupole couplings of various elements lay typically 10% from the measured ones, and within 25% four times in five, though small ones can be far off."}, "notes": ["The gradients are for atoms at rest. Vzz is the tensor's principal value of largest size. A coupling is the size of eQVzz/h, for the isotope's tabulated quadrupole moment Q (Stone, IAEA, INDC(NDS)-0833, 2021).", "The values leave out spin–orbit coupling.", "The remaining notes are on the crystal's structure and ground state.", "Nearly all the compounds of Ra from which the hull is built are copies of like elements' compounds, so a missing competing phase is likelier than usual.", "In our tests on compounds of Rh, Ir, Pd, Pt or Au with oxygen or a halogen, the gap in r²SCAN was typically 30 to 50% narrower than HSE06's, which may itself be too wide."], "structure": {"cell": {"a": 8.201}, "sites": [["Ra", "8c", 0.25, 0.25, 0.25], ["Rh", "4a", 0, 0, 0], ["Nb", "4b", 0.5, 0.5, 0.5], ["O", "24e", 0.2552, 0, 0]], "relaxed_in": "r²SCAN", "starting_structure": "a guess, made by putting other elements into another crystal's structure, with its cell estimated from like compounds, by learned potentials and a fit to DFT's volumes"}, "values": {"sites": {"Ra": {"Vzz_1e21_V_per_m2": 0.0}, "Rh": {"Vzz_1e21_V_per_m2": 0.0}, "Nb": {"Vzz_1e21_V_per_m2": 0.0}, "O": {"Vzz_1e21_V_per_m2": 8.99, "asymmetry": 0.0, "Vzz_axis": "along ⟨100⟩ (along its bonds to Nb and Rh)", "isotope": "17O", "quadrupole_coupling_size_MHz": 5.56, "highest_NQR_line_MHz": 1.67}}}, "ground_state": {"method": "r²SCAN", "program": "dft", "energy_above_hull_meV_per_atom": 0, "magnetic_order": "none"}, "notes_on_the_results": {"notes": ["Among the atoms of O, Vzz lies along 3 different directions.", "By Löwdin's projections, O's p orbital along the axis of Vzz holds 1.51 electrons, and the two across it 1.71 each on average. These counts move charge from anions to cations, so they compare only between sites with like neighbours, and to about 0.03 electron. In our tests such counts followed large changes of a gradient, but not always those of about 10%."]}, "run_times": {"this_property": ["r²SCAN single point with electric field gradients (10 atoms, 7×7×7 k-mesh): 10 s on 4 vCPUs (Intel Xeon).", "r²SCAN single point (10 atoms, 7×7×7 k-mesh): 11 s on 4 vCPUs (Intel Xeon).", "Together these used 84 vCPU-seconds."]}}